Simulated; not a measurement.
{"formula": "Pd3Cu3Zn2", "space_group": "Pmmm", "property": "optical response and colour of a metal", "method": {"name": "r²SCAN", "program": "dft", "known_error": "In our tests on 21 metals, its reflectance near 633 nm missed the measured one by 4 percentage points in the median, but by 19 to 28 in copper, TiN and AuAl₂, and in an earlier test by 38 in VN."}, "notes": ["The spectrum is that of independent particles, without local fields or spin–orbit coupling. The free electrons' damping isn't calculated, but taken as 0.1 eV. The transitions between bands are smeared by 0.1 eV, and their lifetimes, which would smooth peaks and dips, are left out.", "A reflectance is a flat surface's at normal incidence, and the colour is that of its mirror reflection in daylight. They and ε are means over polarisations. The film is free-standing and has that mean ε, and the sunlight is AM1.5G. The sphere is far smaller than the wavelength, and a value for a range is a mean over photon energy.", "r²SCAN puts the filled d bands of Cu too high, so any transitions from them begin too low, in a true metal by some tenths of an eV.", "The lowest plasmon is taken as the first energy at which ε₁ rises through zero with an ε₂ under 2, or under 5 if that zero is sharp."], "values": {"unscreened_plasma_energy_of_free_electrons_eV": 6.3, "least_unscreened_plasma_energy_over_polarisations_eV": 5.41, "polarisation_of_plasmon_and_onset": "along c", "lowest_plasmon_eV": null, "interband_onset_eV": null, "reflectance_percent": {"450 nm": 59, "550 nm": 62, "633 nm": 63, "650 nm": 64}, "permittivity_at_633_nm": {"ε1": -8.7, "ε2": 17}, "interband_ε2": {"0.5 eV": 34, "0.75 eV": 18, "1 eV": 27, "1.25 eV": 34, "1.5 eV": 24, "2 eV": 16, "3 eV": 9.2, "5 eV": 5.4}, "plasmonic_quality_−ε1/ε2_at_633_nm": 0.51, "colour_CIELAB": {"L*": 83, "a*": 0, "b*": 3, "C*": 3}, "sunlight_absorbed_by_an_opaque_piece_percent": 32, "daylight_through_a_10_nm_film_percent": 26, "width_of_hyperbolic_range_eV": 0.0, "absorption_of_a_small_sphere_in_water_um2_per_um3": {"400 to 700 nm": 20, "700 to 1350 nm": 4.3}, "mean_interband_ε2_from_800_to_2500_nm": 27}, "structure": {"cell": {"a": 3.878, "b": 3.978, "c": 6.853}, "sites": [["Pd", "1a", 0, 0, 0], ["Pd", "1c", 0, 0, 0.5], ["Pd", "1f", 0.5, 0.5, 0], ["Cu", "1h", 0.5, 0.5, 0.5], ["Cu", "2r", 0, 0.5, 0.2562], ["Zn", "2s", 0.5, 0, 0.2502]], "relaxed_in": "r²SCAN", "starting_structure": "a calculated one from the Alexandria database"}, "ground_state": {"method": "r²SCAN", "program": "dft", "energy_above_hull_meV_per_atom": 40, "magnetic_order": "none"}, "notes_on_the_results": {"notes": ["The free electrons' plasma energy is 6.30 eV (6.3 along a, 5.4 along b and 7.1 along c). The plasmon is given for light polarised along c, where the crystal conducts best. That polarisation's ε₁ first rises through zero at 7.74 eV, but with an ε₂ of 3.2 that is too damped to count as a plasmon. With such a loss a zero counts only if its width is under a fifth of its energy, and this one's width is more than that energy. That polarisation has no plasmon up to 24 eV.", "Up to 8 eV, the mean ε₂ of the transitions between bands has a local peak of 35 at 1.2 eV. For light polarised along c, the ε₂ of the transitions between bands is already over 1 at 0.3 eV, the lowest energy that is looked at, so no onset is given.", "At 633 nm, depending on the polarisation, it reflects 60% along a, 62% along b and 69% along c, a contrast of 9 points.", "The absorption of a small sphere of it in water has no strong, clear peak between 0.5 and 5 eV, but rises to 80 μm² per μm³ by 5 eV. The sphere's plasmon needs ε₁ near −3.5 and a small ε₂.", "From 7.00 eV to 7.74 eV, ε₁ is negative for one polarisation and positive for another, and that is the widest of several such stretches. But to count as hyperbolic it has to be larger in size than ε₂ in both, and no such range is 0.05 eV wide. Within that stretch it comes nearest at 7.18 eV, where ε is −0.11 + 3.3i along a, 0.16 + 3.5i along b and −0.16 + 3.4i along c."]}, "run_times": {"this_property": ["r²SCAN single point with independent-particle optics (8 atoms, 576 k-points, 288-point k-mesh for the optics, 118 bands, k·p interpolation between the k-points): 62 s on 4 vCPUs (AMD EPYC)."]}}